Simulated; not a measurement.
{"formula": "AgGaS2", "space_group": "I-42d", "property": "the optical frequencies, with the atoms that move in each", "method": {"name": "lattice dynamics at Γ, starting from the crystal as relaxed in vdW-DF2", "program": "VASP 6.6.1", "run_in": "vdW-DF2", "as_run": ["VASP calculated the vibrations at Γ from displacements in vdW-DF2, for the relaxed crystal."], "in_general": "The harmonic frequencies at the zone centre of the primitive cell are calculated in the ground state's own method and magnetic order, for a metal or an insulator. They leave out the longitudinal shift, anharmonicity and the rest of the zone, so they can't show that a crystal is stable. Against 15 or more crystals' measurements, r²SCAN's and HSE06's highest frequency was typically 2 or 3% off, more if soft. Our DFT code gives the force constants, or VASP the forces on displaced atoms, from which our own scripts take them. The scripts impose the crystal's symmetry and the acoustic sum rule, and find the modes."}, "notes": ["VASP calculated the vibrations at Γ from displacements in vdW-DF2, for the relaxed crystal."], "values": {"lowest_optical_vibration_at_Γ_in_cm⁻¹": 34, "highest_vibration_at_Γ_without_the_longitudinal_shift_in_cm⁻¹": 304}, "structure": {"cell": {"a": 5.982, "c": 10.78}, "sites": [["Ag", "4a", 0, 0, 0], ["Ga", "4b", 0, 0, 0.5], ["S", "8d", 0.2917, 0.25, 0.125]], "relaxed_in": "vdW-DF2", "starting_structure": "a measured one from the Crystallography Open Database"}, "notes_on_the_results": {"notes": ["Optical vibrations at Γ in cm⁻¹, each with the element that has the largest share of its kinetic energy: 34 (×2, 83% Ag), 52 (93% Ag), 54 (50% Ag), 85 (×2, 45% Ag), 141 (×2, 66% Ga), 175 (78% Ga), 182 (79% S), 191 (×2, 86% S), 214 (100% S), 247 (100% S), 271 (×2, 58% S), 284 (82% S), 300 (100% S), 302 (84% S), 304 (×2, 85% S). In a polar crystal these are the transverse frequencies.", "Each element's frequency in cm⁻¹, if one of its atoms moved in every primitive cell, all in step, with the other atoms held, as a root mean square over sites and directions: Ag 73, Ga 174 and S 239. The root mean square of all the frequencies at Γ, with the three acoustic ones as zero, is 193 cm⁻¹."]}, "run_times": {"this_calculation": ["VASP, vdW-DF2 forces in one displaced cell for Γ phonons, 24 runs (8 atoms): from 2.5 min (200 k-points) to 15 min (800 k-points) on 16 vCPUs, summing to 2.8 h."]}}